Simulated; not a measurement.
{"formula": "C7H9N3S", "space_group": "P2_1/c", "property": "Bader charges", "method": {"name": "r²SCAN+rVV10, with Bader's analysis of the density", "program": "our DFT code", "known_error": "In our tests on over 100 crystals, our DFT code's and VASP's mean charges of an element differed by 0.01 e in the median, and by about 0.3 e at most, in perchlorates, where our DFT code's match a calculation with all the electrons."}, "notes": ["Sites are numbered by element in the order of the structure's list, and are given only where an element's atoms differ by 0.05 e or more.", "A Bader charge is not an oxidation state: in a salt it's usually smaller, and in an alloy it also counts how the atoms share the space.", "Our own script averages the atoms' charges, and gives any maximum of the density on a bond between two like atoms of a non-metal or metalloid to those atoms.", "The remaining notes are on the crystal's structure and ground state.", "In a crystal of molecules, the gap in r²SCAN+rVV10 was typically 35 to 45% narrower than by G₀W₀ in our tests."], "structure": {"cell": {"a": 11.67, "b": 5.447, "c": 12.202, "beta": 89.13}, "sites": [["C", "4e", 0.0772, 0.1099, 0.1686], ["C", "4e", 0.0849, 0.2153, 0.5855], ["C", "4e", 0.1396, 0.138, 0.2638], ["C", "4e", 0.1548, 0.0108, 0.5985], ["C", "4e", 0.2102, 0.1575, 0.776], ["C", "4e", 0.2174, 0.5187, 0.1936], ["C", "4e", 0.3529, 0.2304, 0.4132], ["H", "4e", 0.0226, 0.5495, 0.6603], ["H", "4e", 0.0371, 0.2388, 0.5107], ["H", "4e", 0.1336, 0.0028, 0.3288], ["H", "4e", 0.163, 0.6262, 0.0343], ["H", "4e", 0.2725, 0.6764, 0.2048], ["H", "4e", 0.2654, 0.5432, 0.4131], ["H", "4e", 0.3284, 0.0576, 0.1419], ["H", "4e", 0.4186, 0.6242, 0.5783], ["H", "4e", 0.4576, 0.1876, 0.545], ["N", "4e", 0.2713, 0.1211, 0.8737], ["N", "4e", 0.3539, 0.5024, 0.5662], ["N", "4e", 0.3991, 0.1993, 0.0082], ["S", "4e", 0.4023, 0.5238, 0.8477]], "relaxed_in": "r²SCAN+rVV10", "starting_structure": "a measured one from the Crystallography Open Database"}, "values": {"mean_charges_e": {"C": 0.15, "H": 0.23, "N": -0.99, "S": -0.12}, "charges_of_unlike_sites_e": {"C1": -0.03, "C2": -0.04, "C3": -0.03, "C4": -0.03, "C5": 0.37, "C6": -0.03, "C7": 0.85, "H1": 0.06, "H2": 0.04, "H3": 0.06, "H4": 0.05, "H5": 0.08, "H6": 0.47, "H7": 0.41, "H8": 0.4, "H9": 0.47, "N1": -1.33, "N2": -0.72, "N3": -0.93}, "mean_basin_volumes_Å3": {"C": 10.3, "H": 5.3, "N": 13.3, "S": 33.0}}, "ground_state": {"method": "r²SCAN+rVV10", "program": "our DFT code", "energy_above_hull_meV_per_atom": 206, "magnetic_order": "none"}, "run_times": {"this_property": ["Our DFT code, r²SCAN+rVV10 single point with Bader charges (80 atoms, 60 k-points): 53 s on 16 vCPUs (AMD EPYC)."]}}